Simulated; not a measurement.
{"formula": "CoMn4O8", "space_group": "C2/m", "property": "phonon spectrum", "method": {"name": "harmonic phonons by finite displacements in r²SCAN+U", "program": "The DFT code for the forces and phonopy 4.13 for the interpolation, with our own scripts for the force constants and sums", "known_error": "In our tests on crystals that r²SCAN makes magnetic metals, the highest optical frequency at Γ, without any longitudinal shift, was typically 4% from the measured one and at worst 19% (12 crystals), but it gave a stable ferromagnet (hcp Co) a large imaginary mode in two programs."}, "notes": ["The force constants are from frozen waves at 6 distinct wavevectors, on a superlattice that is at least 11 Å across.", "The electrons are smeared by 0.15 eV, which weakens any anomaly that comes from the Fermi surface.", "The sums over the modes are given whether or not the crystal survives to each temperature, and leave out anharmonicity, thermal expansion, the electrons' part and the spins' part.", "The k-points can move a metal's low modes far: in our tests a denser mesh raised one by half in one metal, and made a large imaginary one real in another.", "An instability that the Fermi surface causes between the calculated wavevectors could be missed, as could a weak one to a uniform strain.", "The Debye temperature is that of a Debye spectrum with the same mean frequency, and can lie far from the usual one, which rests on the sound waves.", "The dispersion's lines are in the reciprocal axes of the conventional cell, and run from Γ up to the wave that doubles the primitive cell. A point with * is interpolated, which is least sure for the lowest branches, and can make a real mode imaginary.", "Wavevectors q are in the reciprocal axes of the conventional cell.", "The remaining notes are on the crystal's structure and ground state.", "r²SCAN+U can choose the wrong magnetic order, or give one to a crystal that really has none."], "caution": "Some of these results are doubtful; see the notes after them.", "structure": {"cell": {"a": 10.13, "b": 5.683, "c": 5.975, "beta": 121.63}, "sites": [["Co", "2a", 0, 0, 0], ["Mn", "2b", 0, 0.5, 0], ["Mn", "2c", 0, 0, 0.5], ["Mn", "4e", 0.25, 0.25, 0], ["O", "4i", 0.2249, 0, 0.1885], ["O", "4i", 0.2464, 0, 0.7859], ["O", "8j", 0.0279, 0.2451, 0.8066]], "relaxed_in": "r²SCAN+U (U = 2.3 eV on Co and 1.7 eV on Mn)", "starting_structure": "a calculated one from the Alexandria database"}, "values": {"has_imaginary_modes": false, "highest_frequency_cm-1": 658, "optical_frequencies_at_gamma_cm-1": [125, 129, 171, 237, 239, 256, 257, 268, 283, 316, 369, 372, 376, 425, 433, 441, 454, 454, 463, 466, 468, 490, 492, 494, 495, 512, 528, 552, 563, 571, 571, 579, 604, 609, 609, 617], "frequencies_at_zone_boundary_cm-1": {"q = (0, 0, 1/2)": [51, 52, 109, 144, 149, 171, 231, 244, 256, 265, 269, 282, 363, 369, 371, 385, 428, 429, 446, 449, 453, 467, 467, 471, 488, 497, 498, 499, 505, 531, 542, 563, 566, 569, 577, 601, 602, 609, 642], "q = (1, 0, 0)": [61, 131, 140, 144, 178, 195, 198, 224, 241, 244, 290, 290, 311, 346, 370, 391, 396, 433, 435, 448, 463, 477, 485, 488, 490, 502, 503, 521, 533, 545, 545, 552, 562, 563, 576, 608, 609, 625, 626], "q = (1/2, 1/2, 1/2)": [73, 129, 143, 163, 167, 176, 192, 234, 238, 252, 282, 308, 316, 338, 365, 375, 417, 447, 454, 460, 475, 480, 490, 494, 499, 506, 510, 518, 533, 536, 547, 564, 566, 575, 580, 589, 591, 624, 633], "q = (1, 0, 1/2)": [90, 113, 123, 141, 149, 179, 201, 224, 235, 271, 275, 292, 309, 342, 367, 391, 406, 433, 450, 450, 465, 484, 489, 490, 495, 501, 505, 518, 531, 536, 544, 551, 555, 563, 582, 602, 607, 633, 644], "q = (1/2, 1/2, 0)": [96, 116, 129, 157, 165, 171, 190, 231, 250, 268, 273, 296, 311, 336, 376, 393, 398, 447, 454, 472, 474, 487, 490, 491, 494, 508, 508, 518, 528, 533, 538, 552, 564, 573, 579, 596, 602, 638, 651]}, "dispersion_cm-1": {"(ζ, 0, 0)": {"ζ = 0": [0, 0, 0, 125, 129, 171, 237, 239, 256, 257, 268, 283, 316, 369, 372, 376, 425, 433, 441, 454, 454, 463, 466, 468, 489, 492, 494, 495, 512, 528, 553, 563, 571, 571, 579, 604, 609, 609, 617], "ζ = 1/2*": [55, 71, 117, 140, 144, 184, 225, 226, 239, 248, 274, 293, 330, 357, 359, 371, 416, 438, 442, 449, 456, 469, 475, 492, 497, 498, 503, 505, 522, 524, 547, 556, 560, 571, 577, 608, 609, 613, 628], "ζ = 1": [61, 131, 140, 144, 178, 195, 198, 224, 241, 244, 290, 290, 311, 346, 370, 391, 396, 433, 435, 448, 463, 477, 485, 488, 490, 502, 503, 521, 533, 545, 545, 552, 562, 563, 576, 608, 609, 625, 626]}, "(0, ζ, 0)": {"ζ = 0": [0, 0, 0, 125, 129, 171, 237, 239, 256, 257, 268, 283, 316, 369, 372, 376, 425, 433, 441, 454, 454, 463, 466, 468, 489, 492, 494, 495, 512, 528, 553, 563, 571, 571, 579, 604, 609, 609, 617], "ζ = 1/2*": [97, 105, 131, 154, 162, 185, 223, 231, 242, 245, 254, 314, 323, 344, 356, 393, 401, 450, 451, 471, 478, 483, 488, 497, 499, 501, 507, 517, 520, 537, 543, 558, 559, 564, 593, 598, 609, 630, 644], "ζ = 1": [61, 131, 140, 144, 178, 195, 198, 224, 241, 244, 290, 290, 311, 346, 370, 391, 396, 433, 435, 448, 463, 477, 485, 488, 490, 502, 503, 521, 533, 545, 545, 552, 562, 563, 576, 608, 609, 625, 626]}, "(0, 0, ζ)": {"ζ = 0": [0, 0, 0, 125, 129, 171, 237, 239, 256, 257, 268, 283, 316, 369, 372, 376, 425, 433, 441, 454, 454, 463, 466, 468, 489, 492, 494, 495, 512, 528, 553, 563, 571, 571, 579, 604, 609, 609, 617], "ζ = 1/4*": [37, 38, 79, 134, 138, 171, 234, 244, 256, 259, 267, 283, 338, 370, 374, 378, 427, 432, 444, 451, 454, 466, 466, 468, 489, 494, 496, 497, 509, 529, 549, 565, 566, 569, 580, 603, 604, 608, 631], "ζ = 1/2": [51, 52, 109, 144, 149, 171, 231, 244, 256, 265, 269, 282, 363, 369, 371, 385, 428, 429, 446, 449, 453, 467, 467, 471, 488, 497, 498, 499, 505, 531, 542, 563, 566, 569, 577, 601, 602, 609, 642]}}, "density_of_states": {"bin_width_cm-1": 40, "percent_of_modes": [0, 2, 3, 6, 5, 6, 7, 3, 4, 6, 4, 12, 15, 10, 10, 6, 1]}, "mean_frequency_cm-1": 404, "mean_frequency_by_element_cm-1": {"Co": 334, "Mn": 285, "O": 472}, "debye_temperature_of_the_mean_frequency_K": 774, "widest_gap_cm-1": 0, "zero_point_energy_meV_per_atom": 75.1, "vibrational_free_energy_meV_per_atom": {"50 K": 75, "100 K": 74, "200 K": 68, "298 K": 56, "600 K": -17, "1000 K": -167}, "vibrational_entropy_J_per_K_mol_atoms": {"50 K": 0.7, "100 K": 2.8, "200 K": 9.0, "298 K": 15.3, "600 K": 29.8, "1000 K": 41.9}, "isochoric_heat_capacity_J_per_K_mol_atoms": {"50 K": 1.6, "100 K": 5.2, "200 K": 13.2, "298 K": 18.0, "600 K": 22.8, "1000 K": 24.2}, "isochoric_specific_heat_at_298_K_J_per_g_K": 0.575, "mean_on_site_force_constant_N_per_m": {"Co": 469, "Mn": 341, "O": 224}, "rms_displacement_along_one_axis_at_298_K_Å": {"Co": 0.06, "Mn": 0.071, "O": 0.074}, "rms_displacement_along_one_axis_at_0_K_Å": {"Co": 0.034, "Mn": 0.039, "O": 0.051}, "rms_displacement_by_axis_at_298_K_Å": {"Co": {"a": 0.054, "b": 0.053, "c": 0.067}, "Mn": {"a": 0.069, "b": 0.066, "c": 0.076}, "O": {"a": 0.071, "b": 0.069, "c": 0.078}}}, "ground_state": {"method": "r²SCAN+U", "program": "dft", "energy_above_hull_meV_per_atom": 89, "magnetic_order": "ferromagnetic", "kind_of_order_is_decided_in_this_method": false}, "notes_on_the_results": {"notes": ["The zone's boundary is listed only where a wave doubles the cell. The softest mode there has 50% of its kinetic energy on Mn, 34% on O and 16% on Co, and moves the atoms mostly along a.", "The spectrum has no gap wider than 6 cm⁻¹.", "It's calculated as a metal, without LO–TO splitting, so if the real crystal has a gap, the top of each band of modes may be too low.", "The forces are those of its calculated ferromagnetic order at 0 K.", "The remaining notes are on the crystal's structure and ground state.", "The crystal comes out as a metal with its U, which suits insulators: a U favours moments, and an order of charges or orbitals that would open a gap can be missed."]}, "run_times": {"this_property": ["r²SCAN+U single point, 114 runs (spin-polarised): from 34 s (13 atoms, 384 k-points) to 8.6 min (26 atoms, 192 k-points) on 16 vCPUs, summing to 7.7 h.", "phonopy, phonon spectrum and thermal properties from given force constants (13 atoms): 2 s on 4 vCPUs (AMD EPYC).", "phonopy, phonon density of states from given force constants (13 atoms): 2 s on 4 vCPUs (AMD EPYC).", "phonopy, phonon dispersion from given force constants (13 atoms): 1 s on 4 vCPUs (AMD EPYC).", "Together these used 123 vCPU-hours."]}}